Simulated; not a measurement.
{"series": "Loss of a proton from M(VI) with 2 × catecholate, at a net charge of 0", "what_changes": "the element M", "about": "These values are gathered from the members' own records, and the series may have further members that aren't given here. A pair of members is compared in the methods that have both. The methods disagree on it if two put it in opposite orders, each by more than any stated margin, and it's otherwise too close to tell if one is within that margin. Signs are counted likewise. A percentage is null where the mean size is within the margin. Agreement between methods doesn't show that they're right.", "quantities": [{"quantity": "pKa, with 12 outer waters", "methods_and_checks": ["Single points in def2-TZVPD and SMD water, with any CCSD(T) in a local approximation (DLPNO) and near its basis limit, on B3LYP-D4's structures and vibrations of the lowest forms that a learned potential proposed, at 25 °C. Any CCSD(T) has ωB97M-V's outer waters. All methods share their arrangements, which scatter by about 6 kJ/mol a solute, so small differences between members may be chance. Against 183 pKa values of complexes and oxoacids that were measured, or follow from measured constants, ωB97M-V's values with 12 outer waters were 1.6 powers of ten off on average (26% of their mean size), with a mean error of −0.3. The other methods' average misses were: PBE0-D3(BJ) 2.2, r²SCAN-D4 2.6, CCSD(T) 2.1 (on 81). Between like-charged cases that differ only in the ion or the ligand, the 1548 changes were off by 55% of their measured mean size, and 90% of the 1221 of a power of ten or more had the right sign. Within one oxidation state, the 563 changes were off by 80% of their measured mean size, and 85% of the 362 of a power of ten or more had the right sign. The check of ωB97M-V, whose marks were 2 powers of ten, 50% and 85%, was missed. "], "members": [{"member": "Mo", "note": "[MoO₂(C₆H₅O₂)₂] + H₂O ⇌ [MoO₂(C₆H₄O₂)(C₆H₅O₂)(H₂O)]⁻ + H⁺.", "ωB97M-V": 3.6, "PBE0-D3(BJ)": 2.7, "r²SCAN-D4": 0.6}, {"member": "W", "note": "[WO(C₆H₄O₂)(C₆H₅O₂)(OH)] ⇌ [WO(C₆H₄O₂)₂(OH)]⁻ + H⁺.", "ωB97M-V": 3.2, "PBE0-D3(BJ)": 2.1, "r²SCAN-D4": 1.0}], "agreement": {"margin": 0.5, "all methods": {"on_each_member's_sign": {"agree": 2, "disagree": 0}, "on_each_pair's_order": {"agree": 0, "disagree": 0, "too_close_to_tell": 1}}, "PBE0-D3(BJ) against ωB97M-V": {"on_each_member's_sign": {"agree": 2, "disagree": 0}, "on_each_pair's_order": {"agree": 0, "disagree": 0, "too_close_to_tell": 1}, "mean_difference": -1.0, "mean_absolute_difference_as_percent_of_the_mean_size": 29.4, "mean_absolute_difference_in_changes_between_members_as_percent_of_their_mean_size": null}, "r²SCAN-D4 against ωB97M-V": {"on_each_member's_sign": {"agree": 2, "disagree": 0}, "on_each_pair's_order": {"agree": 0, "disagree": 0, "too_close_to_tell": 1}, "mean_difference": -2.6, "mean_absolute_difference_as_percent_of_the_mean_size": 76.5, "mean_absolute_difference_in_changes_between_members_as_percent_of_their_mean_size": null}}}, {"quantity": "pKa, with no outer waters", "methods_and_checks": ["Single points in def2-TZVPD and SMD water, with any CCSD(T) in a local approximation (DLPNO) and near its basis limit, on B3LYP-D4's structures and vibrations of the lowest forms that a learned potential proposed, at 25 °C. Each species' form was chosen by ωB97M-V, allowing for outer waters, and so needn't be its lowest without them, or in another method. Against 184 pKa values of complexes and oxoacids that were measured, or follow from measured constants, ωB97M-V's values with no outer waters were 3.7 powers of ten off on average (61% of their mean size), with a mean error of −1.6. The other methods' average misses were: PBE0-D3(BJ) 3.7, r²SCAN-D4 3.6, LC-ωPBE-D3(BJ) 3.8, CCSD(T) 4.3 (on 98). Between like-charged cases that differ only in the ion or the ligand, the 1583 changes were off by 91% of their measured mean size, and 87% of the 1256 of a power of ten or more had the right sign. Within one oxidation state, the 564 changes were off by 118% of their measured mean size, and 85% of the 363 of a power of ten or more had the right sign. The check of ωB97M-V, whose marks were 2 powers of ten, 50% and 85%, was missed. "], "members": [{"member": "Mo", "note": "[MoO₂(C₆H₅O₂)₂] + H₂O ⇌ [MoO₂(C₆H₄O₂)(C₆H₅O₂)(H₂O)]⁻ + H⁺.", "ωB97M-V": -1.3, "PBE0-D3(BJ)": 0.2, "r²SCAN-D4": -2.2, "LC-ωPBE-D3(BJ)": 1.9}, {"member": "W", "note": "[WO(C₆H₄O₂)(C₆H₅O₂)(OH)] ⇌ [WO(C₆H₄O₂)₂(OH)]⁻ + H⁺.", "ωB97M-V": -2.3, "PBE0-D3(BJ)": 0.1, "r²SCAN-D4": -2.2, "LC-ωPBE-D3(BJ)": 1.2}], "agreement": {"margin": 0.5, "all methods": {"on_each_member's_sign": {"agree": 0, "disagree": 2}, "on_each_pair's_order": {"agree": 0, "disagree": 0, "too_close_to_tell": 1}}, "PBE0-D3(BJ) against ωB97M-V": {"on_each_member's_sign": {"agree": 0, "disagree": 0, "too_close_to_tell": 2}, "on_each_pair's_order": {"agree": 0, "disagree": 0, "too_close_to_tell": 1}, "mean_difference": 1.95, "mean_absolute_difference_as_percent_of_the_mean_size": 108.3, "mean_absolute_difference_in_changes_between_members_as_percent_of_their_mean_size": 90.0}, "r²SCAN-D4 against ωB97M-V": {"on_each_member's_sign": {"agree": 2, "disagree": 0}, "on_each_pair's_order": {"agree": 0, "disagree": 0, "too_close_to_tell": 1}, "mean_difference": -0.4, "mean_absolute_difference_as_percent_of_the_mean_size": 27.8, "mean_absolute_difference_in_changes_between_members_as_percent_of_their_mean_size": 100.0}, "LC-ωPBE-D3(BJ) against ωB97M-V": {"on_each_member's_sign": {"agree": 0, "disagree": 2}, "on_each_pair's_order": {"agree": 1, "disagree": 0}, "mean_difference": 3.35, "mean_absolute_difference_as_percent_of_the_mean_size": 186.1, "mean_absolute_difference_in_changes_between_members_as_percent_of_their_mean_size": 30.0}}}]}